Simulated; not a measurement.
{"formula": "ScHf3Te8", "space_group": "R-3m", "property": "orbital make-up of the electronic states", "method": {"name": "r²SCAN+rVV10, with Löwdin's projections of the states", "program": "our DFT code", "known_error": "In our tests on 61 crystals, our DFT code and VASP agreed within 0.05 eV on a centre and 1 point on a share nine times in ten, but another choice of orbitals often changes a share by 10 to 60% of itself, and typically moves a centre by 0.1 eV, or by 0.3 for an early metal's d and 0.7 for a metal's p."}, "notes": ["Our DFT code projects the states on free atoms' orbitals, made orthogonal by Löwdin's method, and our own script averages over energy, so counts and shares are approximate.", "A shell's centre is the mean energy of the middle 80% of its filled states, over all its element's atoms, and its marks are the means around their 10% and 90% points. Its count includes its share of the bonds, so a formally empty shell has one too.", "Energies are from the Fermi level, and states are counted down to −17 eV. A shell may have gaps between its marks, so its centre is a mean and needn't be a level. Weight in a distant band can pull a mark far out, and the centre too.", "Densities of states are of both spins, and are converged to about 5%, except beside narrow peaks and in dips. Those at the Fermi level are averaged over about 0.1 eV, so beside a steep edge they take in its tail.", "The rest of the states lies in shells that aren't named, such as most elements' outer s, or in no orbital, as between the atoms. Most metals' empty p shells aren't projected on, so their neighbours' counts and shares take in part of that weight.", "The d shell of Sc is wide enough to take in part of the neighbours' states, so its weight in the filled states and at the Fermi level can be too high.", "These states are calculated without spin–orbit coupling, which would split Hf 5d and Te 5p."], "values": {"filled_shells": {"Sc 3d": {"electrons_per_atom": 1.8, "centre_eV": -1.92, "lower_mark_eV": null, "upper_mark_eV": -0.8}, "Hf 5d": {"electrons_per_atom": 2.8, "centre_eV": null, "lower_mark_eV": null, "upper_mark_eV": -1.2}, "Te 5s": {"electrons_per_atom": 1.8, "centre_eV": -10.67, "lower_mark_eV": -11.4, "upper_mark_eV": -7.9}, "Te 5p": {"electrons_per_atom": 4.4, "centre_eV": -2.22, "lower_mark_eV": -3.9, "upper_mark_eV": -0.7}}, "states_at_the_fermi_level_per_eV_per_atom": 0.22, "mean_states_per_eV_per_atom_in_ranges_from_the_fermi_level": {"−1.5 to 0 eV": 0.74, "−0.3 to 0 eV": 0.28, "0 to 0.3 eV": 0.18, "0 to 1.5 eV": 0.25}, "shares_at_the_fermi_level_percent": {"Te 5p": 81, "Hf 5d": 12, "Sc 3d": 3, "Te 5s": 1, "the rest": 2}, "states_at_the_fermi_level_per_eV_per_atom_of_its_element": {"Sc 3d": 0.089, "Hf 5d": 0.11, "Te 5s": 0.003, "Te 5p": 0.27}}, "structure": {"cell": {"a": 7.94, "c": 20.739}, "sites": [["Sc", "3a", 0, 0, 0], ["Hf", "9e", 0.5, 0, 0], ["Te", "6c", 0, 0, 0.2486], ["Te", "18h", 0.1651, 0.8349, 0.5824]], "relaxed_in": "r²SCAN+rVV10", "starting_structure": "a calculated one from the Alexandria database"}, "ground_state": {"method": "r²SCAN+rVV10", "program": "our DFT code", "energy_above_hull_meV_per_atom": 23, "magnetic_order": "none"}, "notes_on_the_results": {"notes": ["Part of Hf 5d lies far down, among the s bands, which pull its lower mark down to −8.4 eV, and can pull its centre too, which comes out at −2.76 eV, so neither is given as a value.", "Part of Sc 3d lies far down, among the s bands, which pull its lower mark down to −6.8 eV, so that isn't given as a value.", "Within 1.5 eV of the Fermi level the density of states, per eV and atom and averaged over about 0.1 eV, is highest (1.17) at −1.40 eV. It stays above half of that from −2.88 to −0.58 eV, which reaches beyond those 1.5 eV. Within 1.5 eV of the Fermi level it is lowest (0.081) at +0.55 eV.", "The remaining notes are on the crystal's structure and ground state.", "The crystal's relaxation began in space group C2/m with 12 atoms in the primitive cell, and ended within 0.03 Å of the higher symmetry of space group R-3m."]}, "run_times": {"this_property": ["Our DFT code, r²SCAN+rVV10 single point with density of states (12 atoms, 180 k-points, 1,440-point k-mesh for the density of states): 1.8 min on 16 vCPUs (AMD EPYC)."]}}